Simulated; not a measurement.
{"formula": "Zn3P2S8", "space_group": "P-4n2", "property": "point defect", "of": {"defect": "O on S's site", "site": ["S", "8i", 0.0312, 0.237, 0.3749]}, "method": {"name": "HSE06 supercell at one k-point, with the atoms held where r²SCAN left them after a search in PBEsol, and corrected for its size", "program": "VASP 6.6.1, with our DFT code for the band gap and the permittivities, and pydefect 0.10.1 for the correction"}, "notes": ["An electron that might trap itself beside it wasn't sought. Only the nearest neighbours are listed, so longer bonds may be left out.", "The remaining notes are on the crystal's structure and ground state.", "The gap in r²SCAN is typically 20 to 30% too narrow, by our tests."], "caution": "Some of these results are doubtful; see the notes after them.", "structure": {"cell": {"a": 7.833, "c": 9.096}, "sites": [["Zn", "2a", 0, 0, 0], ["Zn", "4h", 0, 0.5, 0.0154], ["P", "4f", 0.2423, 0.2577, 0.25], ["S", "8i", 0.0235, 0.7485, 0.8622], ["S", "8i", 0.0312, 0.237, 0.3749]], "relaxed_in": "r²SCAN", "starting_structure": "a measured one from the Crystallography Open Database"}, "values": {"host_band_gap_eV": 3.46, "stable_charges": null, "transition_levels": [{"charges": "0/-2", "above_valence_band_eV": null, "below_conduction_band_eV": null}]}, "ground_state": {"method": "r²SCAN", "program": "our DFT code", "energy_above_hull_meV_per_atom": 0, "magnetic_order": "none"}, "notes_on_the_results": {"notes": ["Charges from +2 to −2 were calculated, in a supercell of 52 atoms whose images lie 11.1 Å apart. There, at one mean-value k-point, away from Γ, VASP relaxed 18 defect structures with PBEsol, and then, with r²SCAN, the best at each charge that the defect held. A relaxation stops, often at its first step in the second functional, once it is predicted to gain under 4 meV more in the first or 8 meV in the second, and that gain is counted. One that runs out of steps may have up to 50 meV left. The size correction (after Kumagai and Oba) uses a static permittivity of 8.0 to 9.2 by axis. Of two sites it is on the one that is lowest at a charge of 0, by 0.46 eV in PBEsol. Its other charges were started only there, and on another site its levels may differ.", "VASP then ran HSE06 on five of the defect's structures and on the perfect cell, with the atoms held. Those are the states that were stable in r²SCAN or might become so, and the hybrid hasn't tested any other charge. The valence-band top is the perfect cell's highest level, moved by r²SCAN's step from its k-point to the true top, and the gap of 3.5 eV is HSE06's by our DFT code.", "The study in r²SCAN has these doubts. At a charge of −2, but for the move of the conduction-band bottom to HSE06's, electrons are bound hardly more deeply than in the perfect crystal, if at all, and may lie on the host. So that charge isn't counted. A hole traps itself beside it by 0.16 eV, and in the perfect crystal by 0.15 eV, so the defect hardly binds it, and the energy and levels at a charge of +1 aren't counted. Whether a charge more negative than 0 is stable isn't known, since that turns on an energy that this method can't give. The hybrid ran only on its structures, so a level beside a charge of +1 and −2 isn't settled here either.", "As the Fermi level rises through the gap, the defect's charge seems to go from 0 to −2. (0/−2) isn't settled, and came out 2.97 eV above the valence-band top and 0.48 eV below the conduction-band bottom. It takes more than one electron at once (negative U), and there the charge −1 lies 0.32 eV higher. No positive state was found to be stable in the gap (though the crossing (+2/0) lies only 0.06 eV inside the valence band).", "Counting from the valence-band top, the study from r²SCAN's energies, in the same gap, has (+1/0) at 0.16 eV; (0/−2) at 2.86 eV. That study's energy at a charge of +1 isn't plain r²SCAN's, whose self-interaction tends to spread a carrier. The trapped hole's energy is taken from its orbital, as calculated in the same structure without that carrier. Not all of that study's levels are settled.", "At a charge of 0, it has 1 P at 1.53 Å and 1 Zn at 1.98 Å, where S had 1 P at 2.01 Å and 1 Zn at 2.30 Å, and lies 0.6 Å off the site. At a charge of −2, it has 1 P at 1.52 Å and 1 Zn at 2.03 Å, where S had 1 P at 2.01 Å and 1 Zn at 2.30 Å, and lies 0.6 Å off the site, and 2 S atoms have moved 0.7 to 0.9 Å off their sites.", "HSE06 often makes so wide a gap too narrow, by a few tenths of an eV or, in the widest, by over 2 eV, so levels may lie further from one edge or both than is given, and one just inside the true gap may be missed."], "on_the_method": {"known_error": "This sort of defect wasn't checked systematically, but donors' levels deeper than 0.1 eV were 0.3 eV from measured ones on average, and anion vacancies' 0.5 eV."}}, "run_times": {"this_property": ["Our DFT code, r²SCAN single point (26 atoms, 3×3×3 k-mesh): 17 s on 4 vCPUs (AMD EPYC).", "Our DFT code, HSE06 single point with band energies (26 atoms, 3×3×3 k-mesh, bands at 1 k-point): 2.6 min on 16 vCPUs (AMD EPYC).", "Our DFT code, r²SCAN single point with band energies (26 atoms, 32 k-points, bands at 4 k-points): 17 s on 4 vCPUs (AMD EPYC).", "Our DFT code, r²SCAN DFPT Γ-point phonons, permittivity and Born charges with their ground state (26 atoms, 36 k-points, further k-points of its own for the field's response): 1.7 min on 16 vCPUs (AMD EPYC).", "pydefect, finite-size charge corrections, 28 runs: 2 to 3 s each on 4 vCPUs, summing to 69 s.", "Its runs, timed or not, include those on the perfect crystal, and the semilocal search for the defect's structures."]}}